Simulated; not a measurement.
{"formula": "Ca2Sb2O7", "space_group": "Fd-3m", "property": "Seebeck coefficient against doping and temperature", "of": {"carriers": "holes"}, "method": {"name": "Boltzmann equation at a constant relaxation time, on r²SCAN's bands with spin–orbit coupling", "program": "The DFT code and BoltzTraP2 26.3.1", "known_error": "In our tests on 18 doped crystals with gaps under 1 eV in r²SCAN, it missed 76 measured coefficients by 24 μV/K in the median, and nine in ten by under 100."}, "notes": ["BoltzTraP2 interpolated the bands from 38 k-points that symmetry leaves distinct, and misses further points near the edges by about 1 meV.", "Each mass is that of one parabolic band with as many holes and the same conductivity or Seebeck coefficient. Those are of the holes alone, and count the undoped crystal's own among them.", "While one sign of carrier conducts, the coefficient depends on how the relaxation time changes with energy, and not on its length. The second set of values has scattering in proportion to the density of states, which in doped crystals missed measurements by more, nearly always falling short, and sometimes had the wrong sign.", "Doping only moves the Fermi level in the static crystal's bands, which is crude at 10²¹ per cm³. Phonon drag and polarons are left out, and whether the crystal can be so doped or so heated isn't calculated."], "caution": "Some of these results are doubtful; see the notes after them.", "structure": {"origin_choice": 2, "cell": {"a": 10.344}, "sites": [["Ca", "16c", 0, 0, 0], ["Sb", "16d", 0.5, 0.5, 0.5], ["O", "8a", 0.125, 0.125, 0.125], ["O", "48f", 0.4271, 0.125, 0.125]], "relaxed_in": "r²SCAN", "starting_structure": "a calculated one from the Materials Project"}, "values": {"net_doping_per_cm3": [1e+18, 1e+19, 1e+20, 1e+21], "seebeck_coefficient_microvolt_per_K": {"300 K": [742, 543, 347, 165], "600 K": [-176, 563, 415, 219], "900 K": [-267, -172, 382, 241]}, "seebeck_coefficient_with_scattering_by_density_of_states_microvolt_per_K": {"300 K": [661, 464, 272, 109], "600 K": [-496, -448, 324, 193], "900 K": [-282, -334, -373, 198]}, "conductivity_over_relaxation_time_1e18_per_ohm_m_s": {"300 K": [0.008, 0.08, 0.8, 7.6], "600 K": [0.029, 0.068, 0.65, 6.2], "900 K": [0.5, 0.31, 0.56, 5.0]}, "undoped_seebeck_coefficient_microvolt_per_K": {"600 K": -388, "900 K": -270}, "undoped_seebeck_coefficient_with_scattering_by_density_of_states_microvolt_per_K": {"600 K": -428, "900 K": -276}, "undoped_conductivity_over_relaxation_time_1e18_per_ohm_m_s": {"600 K": 0.051, "900 K": 0.54}, "undoped_carriers_of_each_sign_per_cm3": {"600 K": 5.3e+17, "900 K": 6e+18}, "fermi_level_below_the_valence_band_top_eV": {"300 K": [-0.15, -0.09, -0.03, 0.04], "600 K": [-0.36, -0.25, -0.13, 0.0], "900 K": [-0.46, -0.41, -0.25, -0.06]}, "conductivity_mass_in_electron_masses": {"300 K": [3.5, 3.5, 3.5, 3.7], "600 K": [4.3, 4.3, 4.4, 4.6], "900 K": [5.3, 5.3, 5.4, 5.6]}, "seebeck_mass_in_electron_masses": {"300 K": [6.8, 6.8, 6.9, 7.0], "600 K": [5.9, 5.9, 5.9, 5.6], "900 K": [4.8, 4.8, 4.8, 4.5]}, "highest_power_factor_over_relaxation_time_1e10_W_per_m_K2_s": {"300 K": 21, "600 K": 29, "900 K": 29}, "doping_at_that_power_factor_per_cm3": {"300 K": 1e+21, "600 K": 1e+21, "900 K": 1e+21}, "seebeck_coefficient_at_that_power_factor_microvolt_per_K": {"300 K": 165, "600 K": 219, "900 K": 241}, "gap_of_these_bands_eV": 0.56}, "ground_state": {"method": "r²SCAN", "program": "dft", "energy_above_hull_meV_per_atom": 27, "magnetic_order": "none"}, "notes_on_the_results": {"notes": ["The undoped crystal's own electrons and holes change the coefficient by 10 μV/K or more up to 10¹⁹ per cm³ at 600 K and up to 10²⁰ at 900 K, and the second set's often at heavier doping and lower temperature too. Those values, of which some even have their sign reversed, hang on the gap, and on giving electrons and holes the same relaxation time. r²SCAN usually makes a gap too narrow. HSE06 gives these bands a gap of 1.44 eV.", "The bands have a gap of 0.56 eV, against a gap of 0.56 eV without spin–orbit coupling.", "Within 0.3 eV of their top, the valence bands have maxima at Γ (one valley, shared by 2 bands) and at Γ (one valley, 0.02 eV lower).", "The undoped values hang on the gap, and the coefficient above all on the assumption that electrons and holes have the same relaxation time. At 300 K the gap is too wide for the sums to give them.", "The highest power factor is sought among the dopings of 10¹⁷ to 10²¹ per cm³ that give the coefficient the carriers' own sign, and leave the Fermi level within 0.5 eV of the gap. At 300, 600 and 900 K it is still rising at one of those limits.", "The remaining notes are on the crystal's structure and ground state.", "The crystal lies 27 meV per atom above another structure of this formula, one from the Materials Project in space group Imma.", "At its size, the gap in r²SCAN is typically 20 to 40% too narrow, by our tests, and can be under half the real one."]}, "run_times": {"this_property": ["r²SCAN+SOC single point with band energies, 3 runs (22 atoms, 4×4×4 k-mesh): from 14 s (bands at 10 k-points) to 26 s (bands at 42 k-points) on 16 vCPUs (AMD EPYC), summing to 55 s.", "BoltzTraP2, band interpolation and Boltzmann transport (22 atoms, 7 bands, 38 irreducible k-points): 4 s on 4 vCPUs (AMD EPYC).", "BoltzTraP2, band interpolation and search for valleys (22 atoms, 7 bands, 38 irreducible k-points): 2 s on 4 vCPUs (AMD EPYC).", "Together these used 15 vCPU-minutes."]}}